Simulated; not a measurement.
{"formula": "Cd2(SO4)(OH)2", "space_group": "C2/c", "property": "point defect", "of": {"defect": "interstitial O"}, "method": {"name": "HSE06 supercell at one k-point, with the atoms held where r²SCAN left them after a search in PBEsol, and corrected for its size", "program": "VASP 6.6.1, with our DFT code for the band gap and the permittivities, and pydefect 0.10.1 for the correction"}, "notes": ["Charges from +2 to −2 were calculated, in a supercell of 88 atoms whose images lie 10.1 Å apart. There, at one mean-value k-point, away from Γ, VASP relaxed 16 defect structures with PBEsol, and then, with r²SCAN, the best at each charge that the defect held. A relaxation stops, often at its first step in the second functional, once it is predicted to gain under 4 meV more in the first or 8 meV in the second, and that gain is counted. One that runs out of steps may have up to 50 meV left. The size correction (after Kumagai and Oba) uses a static permittivity of 7.0 to 8.1 by axis.", "Each charge's spin was chosen at a k-point that splits degenerate levels, and in PBEsol unless another came close there, so a higher one may be the true one. Only its likeliest places were calculated, so a lower one may have been missed. Only the nearest neighbours are listed, so longer bonds may be left out.", "The remaining notes are on the crystal's structure and ground state.", "The gap in r²SCAN is typically 20 to 30% too narrow, by our tests."], "caution": "Some of these results are doubtful; see the notes after them.", "values": {"host_band_gap_eV": 4.57, "stable_charges": [1, 0, -2], "transition_levels": [{"charges": "+1/0", "above_valence_band_eV": 1.24, "below_conduction_band_eV": 3.34}, {"charges": "0/-2", "above_valence_band_eV": 3.38, "below_conduction_band_eV": 1.2}]}, "structure": {"cell": {"a": 11.602, "b": 7.753, "c": 6.485, "beta": 116.74}, "sites": [["Cd", "8f", 0.2487, 0.0974, 0.1866], ["H", "8f", 0.0904, 0.1398, 0.6931], ["S", "4e", 0, 0.3132, 0.25], ["O", "8f", 0.0417, 0.2056, 0.108], ["O", "8f", 0.1093, 0.4248, 0.4058], ["O", "8f", 0.1816, 0.1335, 0.7995]], "relaxed_in": "r²SCAN", "starting_structure": "a calculated one from the Materials Project"}, "ground_state": {"method": "r²SCAN", "program": "our DFT code", "energy_above_hull_meV_per_atom": 0, "magnetic_order": "none"}, "notes_on_the_results": {"notes": ["VASP then ran HSE06 on five of the defect's structures and on the perfect cell, with the atoms held. Those are the states that were stable in r²SCAN or might become so, and the hybrid hasn't tested any other charge. The valence-band top is the perfect cell's highest level, moved by r²SCAN's step from its k-point to the true top, and the gap of 4.6 eV is HSE06's by our DFT code.", "As the Fermi level rises through the gap, the defect's charge goes from +1 to 0, then −2. (+1/0) lies 1.24 eV above the valence-band top and 3.34 eV below the conduction-band bottom. (0/−2) lies 3.38 eV above the valence-band top and 1.20 eV below the conduction-band bottom. It takes more than one electron at once (negative U), and there the charge −1 lies 0.74 eV higher.", "Counting from the valence-band top, the study from r²SCAN's energies, in the same gap, has (+1/0) at 1.25 eV; (0/−2) at 3.15 eV.", "At a charge of −2, it has 1 S at 1.52 Å, and 2 O atoms have moved 1.0 Å away from it. At a charge of 0, it has 1 O at 1.47 Å, and one O atom has moved 0.9 Å away from it. At a charge of +1, with one unpaired electron and 90% of the atoms' spin on two O, it has 1 H at 1.07 Å, and one H atom has moved 0.9 Å off its site.", "At a charge of +1, HSE06 leaves a force of 1.7 eV/Å, net of any in the perfect cell, on an atom, so that state might gain up to some tenths of an eV by relaxing.", "HSE06 often makes so wide a gap too narrow, by a few tenths of an eV or, in the widest, by over 2 eV, so levels may lie further from one edge or both than is given, and one just inside the true gap may be missed."], "on_the_method": {"known_error": "This sort of defect wasn't checked systematically, but donors' levels deeper than 0.1 eV were 0.3 eV from measured ones on average, and anion vacancies' 0.5 eV."}}, "run_times": {"this_property": ["Our DFT code, r²SCAN single point (22 atoms, 36 k-points): 15 s on 4 vCPUs (Intel Xeon).", "Our DFT code, HSE06 single point with band energies (22 atoms, 3×3×3 k-mesh, bands at 1 k-point): 52 s on 16 vCPUs (AMD EPYC).", "Our DFT code, r²SCAN single point with band energies (22 atoms, 75 k-points, bands at 4 k-points): 21 s on 4 vCPUs (Intel Xeon).", "Our DFT code, r²SCAN DFPT Γ-point phonons, permittivity and Born charges with their ground state (22 atoms, 36 k-points, further k-points of its own for the field's response): 46 s on 16 vCPUs (AMD EPYC).", "pydefect, finite-size charge corrections, 20 runs: 2 to 3 s each on 4 vCPUs, summing to 41 s.", "Its runs, timed or not, include those on the perfect crystal, and the semilocal search for the defect's structures."]}}